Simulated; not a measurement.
{"material": "amorphous SiO₂/largely crystalline HfO₂ with an oxide layer of Te, at 10.9×10¹⁴ cations/cm²", "family": "thinner and thicker dipole layers between amorphous silica and largely crystalline hafnia", "design": {"dopant": "Te", "codopant": null, "share": 50, "cations": 12}, "added_cations_1e14_per_cm2": {"Te": 10.88}, "method": "Learned potentials made this structure. NEP89 quenched the two films, and PET-MAD relaxed them, and then, with every mass set to 25 u, melted the middle of the stack at 5000 K, held it at 3200 K for 4.5 ps, cooled it to 1400 K in 9 ps and then to 100 K, and relaxed it. r²SCAN at 500 eV (PAW, Γ point, dipole correction) then relaxed it for up to 12 steps, towards 0.12 eV/Å. Atoms tagged 0 stayed where the potentials put them, and those tagged 2 moved as one body. The undoped stacks' and crystalline oxides' values were calculated beforehand in the DFT code, with the same PAW files. A threshold shift is the vacuum step of a blank, which is the same stack with a layer of HfO₂, less this stack's. The blank's layer has as many cations as this one. What HSE06 adds to the blank is taken from a blank with eight. No cell was tested for whether bonds still join the silica to the hafnia.", "check_against_measurements": "At this dose the method failed its check. With La, Al and Y, mean shifts from the blank were 0.37 V off, where predicting no shift gives 0.29, though the three came out in the measured order. From the stack with no layer, which wasn't the check's zero, they were 0.20 V off. The measured values were interpolated or scaled from other doses, and the other elements and quantities are unchecked at this one. No measured shift was compared for Te.", "limits": "There is no silicon channel, gate metal or fixed charge, and the layer was put at the interface by hand. The potentials have no explicit long-range electrostatics. PET-MAD's energies favour large dipoles more than r²SCAN's do, so it probably exaggerates differences between layers. The slab's free faces can set its gap. The melt's height is fixed by an assumed volume for each oxide, which the added thickness mostly repeats.", "note": "This is one small glass. Its step scatters from glass to glass by 0.6 to 1.2 V, depending on the layer, so only the mean of many is a prediction. A state's shares are as the DFT code divides it among the atoms, and another division would give other shares.", "zero_of_the_shifts": "The blank only adds HfO₂ to HfO₂, which should shift nothing, yet its vacuum step lies 0.41 ± 0.05 V from that of the stack with no layer, for an unknown cause. So the zero of these shifts is unsure by about that much, and those from the blank were mostly more negative than the measured ones.", "threshold_shift_of_all_cells_V": {"mean": -0.941, "standard_error": 0.08, "cells": 128, "mean_from_the_stack_with_no_layer": -0.531}, "r2SCAN": {"vacuum_step_hafnia_less_silica_eV": -0.654, "slab_gap_eV": 3.209, "highest_filled_state_shares": {"O": 0.76, "Si": 0.0, "Hf": 0.02, "Te": 0.22}, "lowest_empty_state_shares": {"O": 0.44, "Si": 0.0, "Hf": 0.03, "Te": 0.53}, "threshold_shift_V": -1.284, "largest_force_left_eV_per_angstrom": 0.106, "dopants": {"Te": {"effective_coordination_number": 3.49, "oxygen_bond_angstrom": 1.946, "share_of_its_oxygens_on_Si": 0.24, "share_of_its_oxygens_on_Hf": 0.44}}, "Si_O_Si_bridges": 44, "oxygens_on_one_Si": 8, "O_O_bonds": 0}, "structure_from_the_learned_potentials": {"cell_angstrom": [10.5, 10.5, 32.0], "elements": "O O Si O O O O Si O O O Si O O O Si O Si Si O O O O O O O Si O Si Si O O O Si O O Si O Si O Si O O O O Si O O Si O Si O O O O Si O O Si O O Si Si O O Si Si O Si Si O O O Hf O Hf O Hf Hf Hf Hf Hf O O O O O Hf O O O O O O O Hf O Hf O Hf O Hf O O Hf O Hf O Hf O O O Hf O O O O Hf O O O O O Hf O Hf Hf O O O Hf O Hf O O O O Hf O Hf O O O O Te O O O Te O O Te Te O O O O O Te O O O O O Te O Te O Te Te O Te O O O O Te O O Te", "tags": "011101100111100111110100110110010101000001100110000011000111101100001101111222121222221211121211222122211122121111222122121211211211111122222121111111111111111111111111111111111111", "positions_angstrom": [[8.967, 6.445, 8.326], [4.778, 3.834, 16.393], [1.151, 3.062, 11.853], [4.752, 7.012, 9.772], [9.405, 0.626, 8.212], [10.21, 3.648, 12.374], [9.159, 4.807, 10.357], [9.169, 3.607, 6.457], [5.308, 5.463, 5.498], [9.875, 0.088, 13.438], [8.102, 9.27, 14.946], [2.502, 6.22, 14.864], [3.556, 8.006, 11.974], [7.286, 8.563, 8.089], [1.901, 3.538, 7.738], [0.321, 0.168, 12.118], [0.726, 3.318, 19.127], [2.026, 4.322, 9.129], [8.964, 10.495, 9.598], [3.05, 9.291, 9.812], [4.008, 9.13, 7.578], [3.619, 4.71, 9.33], [6.119, 5.39, 7.93], [0.86, 5.498, 8.999], [5.45, 9.41, 10.719], [9.187, 8.301, 12.329], [3.455, 10.267, 8.574], [8.365, 5.723, 12.579], [2.331, 8.492, 12.92], [6.698, 5.622, 6.379], [3.082, 10.198, 5.416], [9.835, 0.494, 10.855], [2.336, 0.606, 7.75], [7.971, 7.209, 12.001], [7.866, 4.524, 6.032], [1.264, 1.485, 12.207], [9.377, 0.523, 6.585], [7.292, 7.122, 6.023], [1.704, 3.716, 6.136], [3.676, 7.601, 5.283], [1.979, 0.696, 6.155], [7.673, 2.756, 16.653], [6.835, 7.963, 12.879], [3.804, 6.419, 7.462], [4.608, 0.813, 9.096], [3.732, 3.86, 13.387], [7.62, 3.296, 11.866], [8.884, 2.026, 6.132], [8.414, 7.812, 9.0], [9.402, 3.874, 8.042], [4.685, 5.792, 8.654], [0.396, 0.261, 6.007], [3.613, 5.218, 14.218], [5.723, 1.512, 11.412], [2.661, 4.949, 5.573], [9.754, 5.168, 8.947], [0.123, 4.007, 5.774], [9.083, 7.224, 21.103], [6.202, 2.719, 12.392], [7.378, 0.344, 9.798], [7.727, 7.246, 10.394], [7.172, 8.71, 6.455], [8.839, 4.346, 11.841], [1.461, 3.33, 10.284], [8.358, 9.813, 6.086], [4.127, 9.036, 5.962], [3.829, 6.07, 5.88], [2.122, 2.226, 5.579], [4.211, 8.36, 10.536], [5.793, 0.415, 10.219], [5.762, 9.239, 5.789], [9.444, 8.942, 9.438], [9.269, 4.471, 21.107], [5.639, 10.037, 18.822], [2.302, 1.939, 20.789], [3.883, 9.444, 25.183], [0.381, 5.563, 26.662], [2.13, 1.608, 26.286], [3.787, 8.448, 21.332], [7.378, 4.2, 25.193], [5.585, 5.991, 22.621], [2.131, 6.86, 26.291], [9.121, 5.611, 24.711], [7.383, 8.008, 26.717], [9.119, 0.36, 24.699], [0.381, 8.006, 26.713], [3.931, 9.747, 22.986], [0.38, 4.197, 25.188], [7.331, 9.764, 23.034], [6.482, 2.238, 13.923], [7.516, 8.681, 19.276], [5.634, 8.33, 24.902], [7.068, 5.489, 16.857], [2.13, 5.61, 24.707], [0.377, 7.029, 22.83], [0.373, 8.423, 21.294], [7.378, 2.755, 26.715], [7.38, 9.446, 25.183], [9.127, 3.084, 24.899], [9.183, 5.854, 22.584], [9.13, 8.33, 24.899], [0.38, 9.445, 25.184], [7.375, 0.313, 26.657], [4.393, 1.039, 18.706], [7.439, 8.417, 21.437], [0.386, 9.743, 23.048], [9.126, 1.61, 26.285], [5.629, 3.084, 24.901], [2.126, 0.604, 22.558], [5.632, 5.612, 24.709], [7.286, 4.403, 22.948], [3.464, 0.835, 16.182], [0.419, 3.331, 21.222], [4.07, 8.707, 19.332], [3.882, 0.31, 26.656], [2.132, 3.081, 24.896], [0.381, 2.754, 26.708], [9.23, 0.591, 22.544], [5.628, 0.361, 24.697], [3.881, 8.005, 26.713], [7.508, 1.783, 22.588], [2.131, 8.331, 24.899], [7.396, 6.945, 22.921], [5.632, 6.859, 26.295], [5.552, 2.172, 21.182], [3.83, 3.329, 21.4], [5.629, 1.606, 26.286], [1.775, 9.252, 16.78], [3.906, 4.507, 23.064], [0.373, 0.313, 26.656], [5.596, 0.626, 22.581], [0.425, 1.795, 22.637], [2.098, 5.913, 22.619], [9.154, 9.711, 21.161], [2.126, 7.251, 21.005], [9.492, 1.756, 20.61], [7.378, 5.564, 26.673], [9.13, 6.861, 26.295], [3.878, 2.753, 26.715], [3.881, 4.197, 25.19], [2.128, 0.358, 24.703], [5.559, 4.639, 21.049], [3.881, 5.563, 26.665], [3.831, 7.025, 22.871], [8.307, 4.338, 15.973], [1.811, 7.161, 13.695], [2.855, 9.55, 14.076], [5.641, 7.418, 21.163], [1.935, 0.042, 15.445], [0.044, 8.268, 19.185], [2.117, 4.507, 21.189], [8.086, 9.702, 13.117], [6.193, 8.887, 15.638], [2.068, 9.751, 21.102], [1.248, 9.336, 12.05], [6.859, 9.95, 17.066], [0.39, 4.492, 23.067], [5.043, 3.868, 12.415], [8.821, 1.731, 18.78], [5.53, 10.344, 14.592], [9.654, 0.113, 18.124], [3.634, 3.492, 19.176], [3.836, 2.445, 14.228], [4.579, 6.222, 18.11], [2.628, 1.919, 18.721], [9.732, 4.563, 17.266], [5.476, 4.58, 17.92], [3.807, 1.775, 22.812], [3.258, 7.795, 17.648], [1.169, 4.642, 17.601], [4.668, 8.988, 17.1], [7.148, 3.308, 21.321], [1.957, 3.107, 16.894], [1.337, 5.48, 15.708], [5.681, 9.932, 20.952], [7.164, 1.042, 19.21], [5.198, 1.736, 15.407], [3.438, 7.179, 15.781], [2.332, 3.807, 12.616], [9.075, 8.739, 18.151]]}, "structure_after_r2SCAN": {"cell_angstrom": [10.5, 10.5, 32.0], "elements": "O O Si O O O O Si O O O Si O O O Si O Si Si O O O O O O O Si O Si Si O O O Si O O Si O Si O Si O O O O Si O O Si O Si O O O O Si O O Si O O Si Si O O Si Si O Si Si O O O Hf O Hf O Hf Hf Hf Hf Hf O O O O O Hf O O O O O O O Hf O Hf O Hf O Hf O O Hf O Hf O Hf O O O Hf O O O O Hf O O O O O Hf O Hf Hf O O O Hf O Hf O O O O Hf O Hf O O O O Te O O O Te O O Te Te O O O O O Te O O O O O Te O Te O Te Te O Te O O O O Te O O Te", "tags": "011101100111100111110100110110010101000001100110000011000111101100001101111222121222221211121211222122211122121111222122121211211211111122222121111111111111111111111111111111111111", "positions_angstrom": [[8.967, 6.445, 8.326], [4.97, 4.016, 16.5], [1.185, 3.103, 11.902], [4.739, 7.02, 9.774], [9.405, 0.626, 8.212], [10.233, 3.692, 12.39], [9.167, 4.814, 10.359], [9.169, 3.607, 6.457], [5.308, 5.463, 5.498], [9.872, 0.144, 13.459], [8.19, 9.261, 15.006], [2.645, 6.309, 14.998], [3.57, 8.04, 11.999], [7.286, 8.563, 8.089], [1.901, 3.538, 7.738], [0.338, 0.196, 12.155], [0.86, 3.411, 19.302], [2.029, 4.326, 9.134], [8.986, 10.487, 9.606], [3.046, 9.291, 9.81], [4.008, 9.13, 7.578], [3.624, 4.708, 9.317], [6.119, 5.39, 7.93], [0.86, 5.498, 8.999], [5.445, 9.426, 10.724], [9.203, 8.358, 12.345], [3.455, 10.267, 8.574], [8.408, 5.766, 12.581], [2.413, 8.568, 13.01], [6.698, 5.622, 6.379], [3.082, 10.198, 5.416], [9.873, 0.469, 10.859], [2.336, 0.606, 7.75], [7.995, 7.255, 12.025], [7.866, 4.524, 6.032], [1.272, 1.52, 12.226], [9.377, 0.523, 6.585], [7.292, 7.122, 6.023], [1.704, 3.716, 6.136], [3.676, 7.601, 5.283], [1.979, 0.696, 6.155], [7.911, 2.943, 16.651], [6.867, 7.992, 12.92], [3.804, 6.419, 7.462], [4.608, 0.813, 9.096], [3.773, 3.923, 13.454], [7.628, 3.342, 11.861], [8.884, 2.026, 6.132], [8.414, 7.812, 9.0], [9.402, 3.874, 8.042], [4.685, 5.792, 8.654], [0.396, 0.261, 6.007], [3.696, 5.307, 14.249], [5.738, 1.558, 11.371], [2.661, 4.949, 5.573], [9.754, 5.168, 8.947], [0.123, 4.007, 5.774], [9.23, 7.308, 21.309], [6.216, 2.741, 12.379], [7.398, 0.326, 9.815], [7.745, 7.281, 10.413], [7.172, 8.71, 6.455], [8.86, 4.38, 11.851], [1.507, 3.37, 10.333], [8.358, 9.813, 6.086], [4.127, 9.036, 5.962], [3.829, 6.07, 5.88], [2.122, 2.226, 5.579], [4.209, 8.372, 10.549], [5.804, 0.424, 10.216], [5.762, 9.239, 5.789], [9.462, 8.935, 9.411], [9.405, 4.544, 21.318], [5.784, 10.1, 19.004], [2.444, 1.998, 20.962], [4.027, 9.55, 25.385], [0.525, 5.669, 26.864], [2.274, 1.714, 26.488], [3.929, 8.52, 21.524], [7.522, 4.306, 25.395], [5.728, 6.079, 22.822], [2.275, 6.966, 26.493], [9.265, 5.716, 24.913], [7.527, 8.114, 26.919], [9.263, 0.465, 24.901], [0.525, 8.112, 26.915], [4.087, 9.846, 23.174], [0.524, 4.303, 25.39], [7.462, 9.872, 23.23], [6.51, 2.202, 13.883], [7.663, 8.758, 19.482], [5.778, 8.436, 25.104], [7.274, 5.636, 17.101], [2.274, 5.715, 24.909], [0.521, 7.124, 23.039], [0.519, 8.507, 21.505], [7.522, 2.861, 26.917], [7.524, 9.552, 25.385], [9.271, 3.19, 25.101], [9.329, 5.942, 22.789], [9.274, 8.436, 25.101], [0.524, 9.551, 25.386], [7.519, 0.419, 26.859], [4.48, 1.051, 18.912], [7.586, 8.5, 21.65], [0.534, 9.842, 23.246], [9.27, 1.715, 26.487], [5.773, 3.189, 25.103], [2.267, 0.686, 22.757], [5.776, 5.718, 24.911], [7.421, 4.495, 23.128], [3.678, 0.883, 16.244], [0.556, 3.421, 21.395], [4.239, 8.731, 19.499], [4.026, 0.416, 26.858], [2.276, 3.186, 25.098], [0.525, 2.859, 26.91], [9.373, 0.684, 22.748], [5.772, 0.466, 24.899], [4.025, 8.11, 26.915], [7.668, 1.899, 22.762], [2.275, 8.436, 25.101], [7.543, 7.041, 23.132], [5.776, 6.965, 26.497], [5.7, 2.256, 21.385], [3.975, 3.414, 21.589], [5.773, 1.712, 26.488], [1.963, 9.34, 16.847], [4.048, 4.602, 23.255], [0.517, 0.418, 26.858], [5.739, 0.71, 22.774], [0.566, 1.887, 22.808], [2.24, 5.995, 22.818], [9.294, 9.803, 21.373], [2.266, 7.328, 21.203], [9.613, 1.84, 20.763], [7.522, 5.669, 26.875], [9.274, 6.966, 26.497], [4.021, 2.858, 26.917], [4.025, 4.302, 25.392], [2.272, 0.463, 24.905], [5.694, 4.717, 21.252], [4.025, 5.668, 26.867], [3.97, 7.122, 23.07], [8.536, 4.57, 16.136], [1.927, 7.275, 13.862], [2.987, 9.661, 14.112], [5.792, 7.5, 21.374], [2.125, 0.128, 15.535], [0.175, 8.383, 19.399], [2.26, 4.579, 21.386], [8.113, 9.724, 13.194], [6.316, 8.937, 15.812], [2.221, 9.83, 21.303], [1.29, 9.379, 12.154], [7.038, 9.953, 17.23], [0.54, 4.585, 23.262], [5.057, 3.888, 12.443], [8.946, 1.824, 18.96], [5.687, 10.394, 14.76], [9.76, 0.188, 18.347], [3.756, 3.526, 19.336], [3.919, 2.546, 14.347], [4.755, 6.341, 18.246], [2.751, 1.961, 18.936], [9.922, 4.746, 17.46], [5.66, 4.708, 18.032], [3.934, 1.877, 23.002], [3.426, 7.848, 17.796], [1.364, 4.689, 17.756], [4.804, 9.071, 17.256], [7.281, 3.402, 21.498], [2.024, 3.119, 17.028], [1.501, 5.558, 15.859], [5.83, 10.024, 21.128], [7.277, 1.146, 19.33], [5.329, 1.812, 15.446], [3.617, 7.236, 15.919], [2.352, 3.825, 12.715], [9.216, 8.824, 18.36]]}, "run_times": ["melt and quench of 2 cells with the learned potential PET-MAD, 64 runs (180 atoms): 2,871 to 10,060 s each on 4 vCPUs (AMD EPYC, Intel Xeon).", "r²SCAN relaxation, 128 runs (180 atoms): 181 to 1,734 s each on 16 vCPUs (AMD EPYC, Intel Xeon).", "HSE06 single point, 4 runs (180 atoms): 1,315 to 2,470 s each on 16 vCPUs (Intel Xeon)."]}